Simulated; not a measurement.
{"formula": "La6Si2AsI3", "space_group": "C2/m", "property": "electric field gradients and quadrupole couplings", "method": {"name": "r²SCAN+rVV10", "program": "dft", "known_error": "In our tests on 74 crystals, 83 quadrupole couplings of various elements lay typically 10% from the measured ones, and within 25% four times in five, though small ones can be far off."}, "notes": ["The gradients are for atoms at rest. Vzz is the tensor's principal value of largest size. A coupling is the size of eQVzz/h, for the isotope's tabulated quadrupole moment Q (Stone, IAEA, INDC(NDS)-0833, 2021). A site's number counts its element's sites in the structure's order.", "Spin–orbit coupling is left out, which can move the gradients at and beside I. In our tests it moved some heavy elements' by next to nothing, and Bi's in Bi₂Se₃ by over half."], "caution": "Some of these results are doubtful; see the notes after them.", "values": {"sites": {"La1": {"Vzz_1e21_V_per_m2": 3.71, "asymmetry": 0.61, "isotope": "139La", "quadrupole_coupling_size_MHz": 18.5, "highest_NQR_line_MHz": 3.8}, "La2": {"Vzz_1e21_V_per_m2": 3.7, "asymmetry": 0.62, "isotope": "139La", "quadrupole_coupling_size_MHz": 18.4, "highest_NQR_line_MHz": 3.79}, "Si": {"Vzz_1e21_V_per_m2": 1.04, "asymmetry": 0.0}, "As": {"Vzz_1e21_V_per_m2": 3.36, "asymmetry": 0.04, "isotope": "75As", "quadrupole_coupling_size_MHz": 25.3, "highest_NQR_line_MHz": 12.6}, "I1": {"Vzz_1e21_V_per_m2": 1.87, "asymmetry": 0.17, "Vzz_axis": "at 66° to its shortest bond (to La)", "isotope": "127I", "quadrupole_coupling_size_MHz": 31.1, "highest_NQR_line_MHz": 9.27}, "I2": {"Vzz_1e21_V_per_m2": 1.65, "asymmetry": 0.01, "Vzz_axis": "at 52° to its shortest bond (to La)", "isotope": "127I", "quadrupole_coupling_size_MHz": 27.4, "highest_NQR_line_MHz": 8.22}}}, "structure": {"cell": {"a": 7.639, "b": 13.191, "c": 8.164, "beta": 108.08}, "sites": [["La", "4i", 0.2693, 0, 0.798], ["La", "8j", 0.2357, 0.1681, 0.2019], ["Si", "4g", 0, 0.3332, 0], ["As", "2a", 0, 0, 0], ["I", "2d", 0, 0.5, 0.5], ["I", "4h", 0, 0.1664, 0.5]], "relaxed_in": "r²SCAN+rVV10", "starting_structure": "a calculated one from the Alexandria database"}, "ground_state": {"method": "r²SCAN+rVV10", "program": "dft", "energy_above_hull_meV_per_atom": 0, "magnetic_order": "none"}, "notes_on_the_results": {"notes": ["At I1, a coarser mesh of k-points changes the gradient by 7%.", "At I2, a coarser mesh of k-points changes the gradient by 7%.", "By Löwdin's projections, I1's p orbital along the axis of Vzz holds 1.71 electrons, and the two across it 1.76 each on average; I2's p orbital along the axis of Vzz holds 1.71 electrons, and the two across it 1.76 each on average. These counts move charge from anions to cations, so they compare only between sites with like neighbours, and to about 0.03 electron. In our tests an imbalance of under 0.2 electron followed the gradient poorly.", "At La1, La2, Si and As, a coarser mesh of k-points may change the gradient by up to a quarter, or by 0.04 × 10²¹ V/m² where it is small."]}, "run_times": {"this_property": ["r²SCAN+rVV10 single point with electric field gradients, 2 runs (12 atoms): 24 s (240 k-points) and 69 s (567 k-points) on 16 vCPUs (Intel Xeon).", "r²SCAN+rVV10 single point (12 atoms, 240 k-points): 44 s on 16 vCPUs (Intel Xeon).", "Together these used 37 vCPU-minutes."]}}